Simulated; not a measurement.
{"formula": "Y2Mg3Ag", "space_group": "Pmm2", "property": "relaxed structure and formation energy", "method": {"name": "r²SCAN", "program": "dft", "known_error": "On alloys and other crystals with few anions or none in our tests, it missed measured formation enthalpies by 0.05 eV per atom and volumes by 1.5% on average. Its competing phases and elements may have used any of our builds. Put on one zero, their energies agreed within 0.13 meV per atom in nine of ten, but about one magnetic run in fifty ended in another state."}, "notes": ["A learned potential took the relaxation's first steps, and DFT finished it. No distortion of lower symmetry was looked for, except any that an order of spins or orbitals brings, so the crystal may be unstable against one.", "The hull is built from a list of measured and predicted phases of these elements, in the same method. Most of those were relaxed by a learned potential and then loosely by DFT, which in a few left the potential's cell as it was.", "In our tests the cohesive energies of 22 transition metals missed by 0.4 eV per atom on average, and a compound carries its elements' errors in proportion.", "The states at the Fermi level are averaged over about 0.1 eV.", "A label such as Y1 counts that element's sites, in the structure's order.", "The formation energy is relative to hcp Y (ferromagnetic in r²SCAN, unlike the real metal; the moments lower that metal by about 40 meV per Y atom), hcp Mg and fcc Ag.", "Our list of phases has no other structure of this formula, so none was compared."], "caution": "Some of these results are doubtful; see the notes after them.", "structure": {"cell": {"a": 3.418, "b": 5.028, "c": 8.711}, "sites": [["Y", "1a", 0, 0, 0], ["Y", "1b", 0, 0.5, 0.464], ["Mg", "1c", 0.5, 0, 0.3159], ["Mg", "1c", 0.5, 0, 0.6526], ["Mg", "1d", 0.5, 0.5, 0.8214], ["Ag", "1d", 0.5, 0.5, 0.1492]], "relaxed_in": "r²SCAN", "before_relaxation": {"source": "a calculated one from the Alexandria database", "space_group": "Pmm2", "cell": {"a": 3.347, "b": 5.078, "c": 8.765}, "sites": [["Y", "1a", 0, 0, 0], ["Y", "1b", 0, 0.5, 0.4711], ["Mg", "1c", 0.5, 0, 0.3184], ["Mg", "1c", 0.5, 0, 0.6558], ["Mg", "1d", 0.5, 0.5, 0.8239], ["Ag", "1d", 0.5, 0.5, 0.153]]}}, "values": {"formation_energy_eV_per_atom": -0.11, "energy_above_hull_meV_per_atom": 87, "cohesive_energy_eV_per_atom": 2.82, "band_gap_eV": 0.0, "states_at_fermi_level_per_eV_per_atom": 0.85, "unenhanced_sommerfeld_coefficient_mJ_per_K2_per_mol_of_atoms": 2.01, "density_g_per_cm3": 3.98, "volume_Å3_per_atom": 24.95, "magnetic_order": "ferromagnetic", "kind_of_order_is_decided_in_this_method": false, "net_moment_μB_per_formula_unit": 0.44, "dimensions_of_bonding": 3, "is_polar": true, "nearest_neighbours_Å": {"Mg–Ag": 2.86, "Mg–Mg": 2.91, "Y–Ag": 3.23, "Y–Mg": 3.24}, "neighbours": {"Y1": "8 Mg (2 at 3.24, 4 at 3.41 and 2 at 3.48 Å), 4 Ag at 3.31 Å and 2 Y at 3.42 Å", "Y2": "2 Ag at 3.23 Å, 10 Mg (4 at 3.30, 4 at 3.46 and 2 at 3.55 Å) and 2 Y at 3.42 Å", "Mg1": "2 Ag at 2.90 Å, 3 Mg (1 at 2.93 and 2 at 3.42 Å) and 6 Y (2 at 3.24 and 4 at 3.30 Å)", "Mg2": "5 Mg (2 at 2.91, 1 at 2.93 and 2 at 3.42 Å) and 6 Y (4 at 3.46 and 2 at 3.48 Å)", "Mg3": "1 Ag at 2.86 Å, 4 Mg (2 at 2.91 and 2 at 3.42 Å) and 6 Y (4 at 3.41 and 2 at 3.55 Å)", "Ag": "3 Mg (1 at 2.86 and 2 at 2.90 Å), 6 Y (2 at 3.23 and 4 at 3.31 Å) and 2 Ag at 3.42 Å"}, "lowest_mixture_of_other_formulas": [{"formula": "YMg2", "space_group": "P6_3/mmc", "share_of_atoms": 0.5, "formation_energy_eV_per_atom": -0.108, "structure_is_from": "the Materials Project"}, {"formula": "YMgAg", "space_group": "P-62m", "share_of_atoms": 0.5, "formation_energy_eV_per_atom": -0.284, "structure_is_from": "the Materials Project"}], "energy_above_that_mixture_meV_per_atom": 87}, "notes_on_the_results": {"notes": ["The magnetic order is undecided, since the lowest states are too close to rank with confidence. DFT often gives a metal weak moments that the real one lacks, so this one's may not be real."]}, "run_times": {"relaxation_and_ground_state": ["The learned potential PET-MAD, first guess at the structure, which DFT may not use (6 atoms): 13 s on 4 vCPUs (AMD EPYC).", "r²SCAN single point, 11 runs: from 12 s (6 atoms, 210 k-points, light settings) to 2.4 min (12 atoms, 120 k-points, spin-polarised, light settings) on 4 vCPUs (Intel Xeon), summing to 8.5 min.", "r²SCAN single point (12 atoms, 100 k-points, spin-polarised, light settings): 64 s on 16 vCPUs (Intel Xeon).", "r²SCAN relaxation, 2 runs (6 atoms, spin-polarised): 22 s (240 k-points, 5 steps) and 44 s (560 k-points, 4 steps) on 16 vCPUs (Intel Xeon).", "r²SCAN single point with band energies (6 atoms, 560 k-points, bands at 269 k-points, spin-polarised): 29 s on 16 vCPUs (Intel Xeon).", "Together these used 77 vCPU-minutes."]}}